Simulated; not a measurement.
{"formula": "Li2SrCaSb2", "space_group": "P-3m1", "property": "spin–orbit splittings at the band edges", "method": {"name": "r²SCAN with spin–orbit coupling", "program": "dft", "known_error": "In our tests on 11 semiconductors with no atom heavier than tellurium, r²SCAN's split-off energies were typically 5% under the measured ones (in Carrier and Wei, arXiv:cond-mat/0403409), while its gaps are usually too narrow, and its spin splittings have had only one test against measurement (Sakano et al., arXiv:1205.3005)."}, "notes": ["The bands, and so the gap, were made self-consistent with spin–orbit coupling, with no atom moved.", "The crystal has an inversion, which with time reversal keeps every level twofold, so no band's spins are split.", "The remaining notes are on the crystal's structure and ground state.", "Without spin–orbit coupling, a narrow gap in r²SCAN+rVV10 of a compound of Sb, Te, Hg or Tl can be too wide as well as too narrow.", "With spin–orbit coupling a gap in r²SCAN+rVV10 is usually too narrow, so it needn't be nearer the real one than the gap without."], "caution": "Some of these results are doubtful; see the notes after them.", "structure": {"cell": {"a": 4.745, "c": 7.973}, "sites": [["Li", "2d", "1/3", "2/3", 0.3038], ["Sr", "1a", 0, 0, 0], ["Ca", "1b", 0, 0, 0.5], ["Sb", "2d", "1/3", "2/3", 0.7334]], "relaxed_in": "r²SCAN+rVV10", "starting_structure": "a calculated one from the Alexandria database"}, "values": {"r²SCAN_gap_without_the_coupling_eV": 0.81, "r²SCAN_gap_with_the_coupling_eV": 0.69, "valence_top_at": "Γ", "conduction_bottom_at": "M", "valence_spin_splitting_meV": 0, "valence_spin_splitting_coefficient_α_eV_Å": 0, "conduction_spin_splitting_meV": 0, "conduction_spin_splitting_coefficient_α_eV_Å": 0}, "ground_state": {"method": "r²SCAN+rVV10", "program": "dft", "energy_above_hull_meV_per_atom": 12, "magnetic_order": "none"}, "notes_on_the_results": {"notes": ["Without the coupling, the valence edge at Γ has three levels within 342 meV. With it, the second pair of levels there lies 263 meV lower than the first, and the third 825 meV lower. The closest fit to one threefold level has a split-off energy of 645 meV. That doesn't count as a value, since levels so far apart may be unrelated, and fit by chance.", "Without the coupling, the conduction edge isn't a threefold level that lies clear of the other bands, so it gets no split-off energy."]}, "run_times": {"this_property": ["r²SCAN single point, 2 runs (6 atoms): 4 s (75 k-points) and 9 s (288 k-points) on 4 vCPUs (Intel Xeon).", "r²SCAN single point with band energies, 2 runs (6 atoms, 196 k-points): 6 s (bands at 26 k-points) and 9 s (bands at 125 k-points) on 4 vCPUs (Intel Xeon).", "r²SCAN+SOC single point with band energies (6 atoms, 144 k-points, with a search for the band edges over many further k-points): 9 s on 16 vCPUs (Intel Xeon).", "Together these used 4.3 vCPU-minutes."]}}